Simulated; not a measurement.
{"step": "Ti(N(CH3)2)4* → Ti(CH3NCH2)(N(CH3)2)3* + H*", "covered_by": "Ti*, 32 in the cell, or 17.6 a nm²", "face": "C54-TiSi₂(111)", "about": "Part of a network of reactions for the thermal atomic layer deposition of TiSi2 on itself. The slab was cut from the crystal at rev-vdW-DF2's lattice (a = 4.805, b = 8.267, c = 8.541 Å), and is 6.9 Å thick, with its lowest 42% of atoms held and Si outermost. In rev-vdW-DF2 it had the lowest surface energy of 26 endings of 9 low-index faces that aren't polar, each in its smallest cell, at chemical potentials midway between those of the film's equilibria with its two neighbouring solids. In rev-vdW-DF2's tests of this slab with Cl, CO and an adatom, a finer k-mesh than the energies' moved an energy of adsorption by up to 0.01 eV (1.1%), a wider cell (where the site was the same) by 0.006 eV (0.5%), and more held layers by 0.04 eV (3.5%), where the percentages are of those energies' mean size. The film is taken to be this form of the crystal, though it may grow in another, or be amorphous.", "method": "Plane-wave PAW DFT in our DFT code. rev-vdW-DF2 made the structures and vibrations, from starts that learned potentials proposed, and r²SCAN+rVV10, optB88-vdW and RPBE are single points on those structures. optB88-vdW is close kin to rev-vdW-DF2, so their agreement shows little. RPBE has no dispersion, so it binds large fragments too weakly, to the slab and to each other. A star marks what is adsorbed. Energies are electronic, with no zero-point energy unless they say so. PET-MAD ran with D3 dispersion. The slab is Ti32Si64, with its lowest 40 atoms held, in a cell of 1.82 nm² by 27.5 Å, with a dipole correction. Its k-mesh is 2×2 shifted for structures and 2×2 shifted for energies, which are extrapolated from a Gaussian smearing of 0.2 eV. Each energy had a search for lower electronic states. rev-vdW-DF2's also tested for a magnet, and the other methods have spin only where it found one. In a bond or a structure the slab's atoms are marked (s) and the layer's (l), and z is from the slab's highest atom under the layer alone. Atoms count as bonded within 1.22 times the sum of their covalent radii plus 0.1 Å, and hollows of different stacking aren't told apart. Wavenumbers are with the slab held still, so by the reduced mass the stretch of a bond to one of its atoms is too low, by up to about half where that atom is much the lighter. The layer is held still too, so the stretch of a heavy atom's bond to one of its light atoms can be several times too low. The layer serves as the surface. Its atoms stay near their places in the lowest arrangement found in which all touch the slab, and none of the slab's moves by over about 1.8 Å. Each energy is taken against that layer alone. Whatever the equation names is added to the whole layer. Whether such a layer would form, or last at a process's temperature, isn't tested here. Each reactant and product is at its lowest found, in a cell of its own with the whole layer.", "the_layer_alone_in_rev-vdW-DF2": {"copies_by_their_bonds": {"Ti to 3 Si and 1 Ti": 8, "Ti to 1 Si": 8, "Ti to 2 Si": 8, "Ti to 4 Si and 2 Ti": 8}, "contacts_of_bonding_length_between_copies": {"Ti–Ti": 104}, "it_rebuilds_the_face": "It moves atoms of the slab by up to about 0.9 Å."}, "search": "The learned potential PET-MAD began 18 scans and 40 guesses with the bonds half made, and refined the lowest. DFT tried 3 of its lowest paths, and a lower one may exist. Moves between sites are taken to be faster than the step.", "known_errors": ["Against 15 barriers of small molecules on Ru, Rh, Ir and NiAl, derived from measurements (three are those of functionals that match molecular beams, one of them RPBE), the mean absolute error was 0.41 eV (46% of the mean size) in rev-vdW-DF2, 0.50 (55%) in r²SCAN+rVV10, 0.35 (39%) in optB88-vdW and 0.16 (18%) in RPBE. On average rev-vdW-DF2 put the 7 from the gas 0.56 eV (77%) too low, the 5 splittings on the surface 0.29 eV (31%) too low and the 3 recombinations 0.28 eV (22%) too high. In rev-vdW-DF2, 29 differences between them of over 0.2 eV (0.87 on average) were 58% off, and 86% had the right sign. So rev-vdW-DF2 missed our pass mark (0.2 eV and 25%, with differences under 50% off and 85% right in sign). RPBE met it. Trends between faces are barely tested. No measured case had a halogen, a precursor or a large ligand, or was on Mo or a silicide.", "In all 26 whole reactions that were checked against tabulated enthalpies (of metal halides, carbonyls and RuO₄), all four methods put the way from the gaseous precursor to the film too far uphill, by a mean 1.6 to 1.9 eV a molecule (47% to 57% of the mean size). Their spread doesn't show this error, and how it's shared among the steps is unknown.", "That check is of clean faces. Among spectators only two values were checked, water's binding among O on Ru and CO's barrier to burning among O on Rh (with 0.44 of a layer, against the measured 0.5), and the mean absolute error was 0.18 eV (20% of the mean size) in rev-vdW-DF2, 0.33 (37%) in r²SCAN+rVV10, 0.18 (21%) in optB88-vdW and 0.27 (30%) in RPBE. These are too few for a pass.", "A lower arrangement may exist. A fragment that is no step's reactant has seldom had such a start.", "Of 161 random states and tops on covered faces, a search twice as long from another seed found one lower by over 0.1 eV for 29 (18%), by 1.12 eV at most, and only a higher one for 25. It found one for 1 of the 2 that had none.", "In 14 random cases with no spin in the narrower cells, VASP's r²SCAN+rVV10 gave the saddles' heights over their two ends within 0.008 eV of this program's on average (1.0% of their mean size), and 0.04 eV at worst."], "outcome": "The top is a saddle that was converged on DFT's forces, with a negative curvature along its mode. DFT relaxations from its two sides gave the structures before and after it. Those could stop at 0.05 eV/Å, so either may be a shelf and no true minimum.", "top_above_the_reactants_eV": {"covered": {"rev-vdW-DF2": 0.43, "r²SCAN+rVV10": 0.43, "optB88-vdW": 0.57, "RPBE": 0.91, "range": "0.48 eV, 82% of their mean size (0.14 eV without RPBE)"}, "clean": {"rev-vdW-DF2": 1.24, "r²SCAN+rVV10": 1.32, "optB88-vdW": 1.25, "RPBE": 1.37}}, "top_above_the_free_molecule_eV": {"covered": {"rev-vdW-DF2": -2.86, "r²SCAN+rVV10": -3.16, "optB88-vdW": -2.82, "RPBE": 0.22, "range": "3.38 eV, 149% of their mean size (0.34 eV without RPBE)", "signs": "differ, but only by RPBE's"}, "clean": {"rev-vdW-DF2": -0.62, "r²SCAN+rVV10": -0.71, "optB88-vdW": -0.73, "RPBE": 1.74}}, "rise_of_the_top_from_the_clean_face_eV": {"rev-vdW-DF2": -2.24, "r²SCAN+rVV10": -2.45, "optB88-vdW": -2.09, "RPBE": -1.52, "range": "0.93 eV, 45% of their mean size (0.36 eV without RPBE)", "signs": "agree"}, "rates": {"about": "By transition-state theory, at kT/h over the highest in free energy of the top and the two sides, with no tunnelling, diffusion or count of equivalent paths. Where two fragments meet, a constant is per site, and is to be multiplied by both coverages. The adsorbate's atoms vibrate harmonically on a rigid slab, with imaginary modes and those under 50 cm⁻¹ raised to that, which understates the entropy of what is loosely bound. They leave out the layer's own vibrations and the entropy of its arrangements. The products apart have no energy here, so no rise to them is counted.", "°C": [200, 300, 400], "forward": {"rev-vdW-DF2_zero_point_change_to_the_top_eV": -0.16, "rev-vdW-DF2_prefactor_over_the_top_at_300_°C_per_s": "1.2e+12", "log10_rate_constant_per_s": {"rev-vdW-DF2": [9.2, 9.7, 10.1], "r²SCAN+rVV10": [9.2, 9.7, 10.0], "optB88-vdW": [7.7, 8.4, 9.0], "RPBE": [4.1, 5.5, 6.5], "range": [5.1, 4.2, 3.6], "range_without_RPBE": [1.5, 1.3, 1.1]}}, "from_the_gas": {"about": "Of an ideal gas that is trapped at every collision, and then either leaves or takes this step, on 15 sites a nm².", "collisions_per_site_and_s_at_10_Pa": [5400.0, 4900.0, 4500.0], "log10_chance_per_collision": {"rev-vdW-DF2": [0.0, 0.0, 0.0], "r²SCAN+rVV10": [0.0, 0.0, 0.0], "optB88-vdW": [0.0, 0.0, 0.0], "RPBE": [-11.5, -11.3, -11.1], "range": [11.5, 11.3, 11.1], "range_without_RPBE": [0.0, 0.0, 0.0]}}}, "in_rev-vdW-DF2": {"apart": {"Ti(N(CH3)2)4*": "Ti to 3 Ti; C to 1 Ti (×2); H to 1 Ti (×2); N to 1 Ti (×3)"}, "along_the_path": {"before": {"eV_against_the_top_on_the_structures_mesh": -0.03, "parting_C7–H8_Å": 1.16, "bonded": "Ti to 5 Ti; C to 1 Ti (×4); H to 1 Ti (×3); N to 1 Ti (×2); C to 2 Ti; N to 2 Ti"}, "top": {"eV_against_the_top_on_the_structures_mesh": 0.0, "parting_C7–H8_Å": 1.35, "bonded": "Ti to 3 Ti; C to 1 Ti (×4); N to 1 Ti (×2); C to 2 Ti; H to 2 Ti; H to 1 Ti (×3); N to 2 Ti"}, "after": {"eV_against_the_top_on_the_structures_mesh": -0.6, "parting_C7–H8_Å": 2.17, "bonded": "Ti to 4 Ti; C to 1 Ti (×4); H to 1 Ti (×3); N to 1 Ti (×2); C to 2 Ti; H to 3 Ti; N to 2 Ti"}}, "at_the_top": {"bonds_to_the_slab_Å": {"Ti1–Ti(l)": [3.0, 3.06, 3.06], "C2–Ti(l)": [2.56], "N6–Ti(l)": [2.1], "C7–Ti(l)": [2.36, 2.46], "H8–Ti(l)": [1.93, 1.99], "H10–Ti(l)": [2.14], "C11–Ti(l)": [2.48], "N15–Ti(l)": [2.21], "C29–Ti(l)": [2.6], "H30–Ti(l)": [2.14], "N33–Ti(l)": [2.29, 2.42], "C34–Ti(l)": [2.33], "H37–Ti(l)": [2.12]}, "own_bonds_Å": {"C2–H3": 1.15, "Ti1–N6": 2.14, "C2–N6": 1.46, "N6–C7": 1.43, "C7–H8": 1.35, "Ti1–N15": 2.22, "C11–N15": 1.47, "N15–C16": 1.48, "Ti1–N24": 1.95, "C20–N24": 1.44, "N24–C25": 1.45, "Ti1–N33": 2.38, "C29–N33": 1.47, "N33–C34": 1.48}, "bader_charge_e": -1.64, "bader_charges_e": {"Ti1": 1.44, "C2": 0.28, "N6": -1.15, "C7": 0.11, "C11": 0.22, "N15": -1.17, "C16": 0.3, "C20": 0.35, "N24": -1.09, "C25": 0.32, "C29": 0.23, "N33": -1.17, "C34": 0.2}, "work_function_eV": {"the_layer_alone": 3.52, "with_it": 2.89}, "moment_of_the_cell_μB": {"the_layer_alone": 6.02, "with_it": 0.01}, "wavenumbers_cm-1": "566i 58 75 80 86 110 111 132 149 153 164 167 173 182 200 204 212 215 230 236 244 256 268 278 289 297 318 328 334 367 372 417 418 494 503 512 526 529 579 809 865 874 908 930 984 1006 1013 1017 1026 1047 1053 1055 1071 1074 1100 1102 1109 1116 1142 1147 1166 1167 1174 1216 1292 1316 1347 1355 1366 1371 1372 1387 1390 1393 1397 1398 1402 1408 1410 1414 1439 1443 1453 1456 1482 1488 1509 1522 2486 2612 2639 2658 2688 2783 2804 2831 2840 2851 2857 2860 2865 2872 2900 2908 2919 2923 2923 2929 2937 3079 3120", "sum_of_the_atoms_moments_without_their_signs_μB": {"about": "Some moments are opposed, so a change in the cell's moment may be one of their order.", "the_layer_alone": 6.6, "with_it": 5.2}, "structure_Å": "Ti1 0.00 0.00 3.97; C2 -1.71 -2.51 5.04; H3 -1.81 -3.37 4.29; H4 -2.58 -2.64 5.70; H5 -0.78 -2.68 5.58; N6 -1.72 -1.20 4.38; C7 -3.06 -0.93 3.95; H8 -3.46 -1.71 2.92; H9 -3.84 -1.31 4.62; H10 -3.25 0.15 3.74; C11 -0.82 3.08 4.78; H12 -0.39 3.51 3.83; H13 -0.01 3.16 5.52; H14 -1.64 3.75 5.10; N15 -1.29 1.70 4.59; C16 -2.20 1.46 5.74; H17 -2.50 0.41 5.81; H18 -3.10 2.10 5.68; H19 -1.68 1.72 6.69; C20 1.59 -2.39 5.44; H21 1.63 -2.94 4.49; H22 2.64 -2.25 5.80; H23 1.11 -3.05 6.20; N24 0.90 -1.14 5.28; C25 0.70 -0.45 6.54; H26 1.66 -0.30 7.09; H27 0.01 -1.00 7.22; H28 0.26 0.55 6.38; C29 2.34 2.61 4.28; H30 1.54 3.27 3.89; H31 3.36 2.91 3.91; H32 2.36 2.75 5.38; N33 2.05 1.21 3.92; C34 3.13 0.48 4.61; H35 4.14 0.76 4.19; H36 3.17 0.70 5.69; H37 3.00 -0.62 4.57; Ti(l) 0.66 -1.09 1.19; Ti(l) -1.62 -2.14 2.51; Ti(l) 1.36 1.49 1.75; Ti(l) -3.40 -0.20 1.63; Ti(l) -1.92 2.50 2.63; Ti(l) 2.58 4.35 2.36; Ti(l) 3.05 -0.44 2.46"}}, "notes": ["Ti(N(CH3)2)4* is bound differently on the clean face (Ti to 2 Si and 1 Ti; N to 1 Si (×2)), so the two faces' values are of unlike states."], "doubts": ["Some of these results are doubtful; see the notes after them."], "notes_on_the_results": {"doubts": ["Ti(N(CH3)2)4* had the program's warning on its electronic state: changed order.", "The top had the program's warning on its electronic state: changed order.", "The layer alone has a moment in r²SCAN+rVV10 that differs from rev-vdW-DF2's by over 2 μB, so that energy may include the slab's own magnetism."]}, "run_times": ["a search for a fragment's layers with the learned potential PET-MAD (139 atoms): 6,732 s on 16 vCPUs (AMD EPYC).", "anneals by molecular dynamics, and relaxations with a learned potential, and not DFT (128 atoms): 128 s on one shared H100.", "relaxations with a learned potential, and not DFT (128 atoms): 1 s on one shared H100.", "rev-vdW-DF2 relaxation of a slab in our DFT code, 4 runs (128 atoms): 596 to 873 s each on 16 vCPUs (AMD EPYC).", "rev-vdW-DF2 single point on a slab in our DFT code, with a search for lower electronic states, 4 runs (128 to 165 atoms): 262 to 1,552 s each on 16 vCPUs (AMD EPYC).", "a search for a fragment's poses with the learned potential PET-MAD (165 atoms): 3,560 s on 16 vCPUs (AMD EPYC).", "a search for a step's saddles with the learned potential PET-MAD (165 atoms): 3,512 s on 16 vCPUs (AMD EPYC).", "rev-vdW-DF2 search for a saddle and its ends in our DFT code, with the learned potential PET-MAD choosing the steps (165 atoms): 5,482 s on 16 vCPUs (Intel Xeon).", "r²SCAN+rVV10 single point on a slab in our DFT code, with a search for lower electronic states, 2 runs (128 to 165 atoms): 755 to 1,757 s each on 16 vCPUs (AMD EPYC, Intel Xeon).", "optB88-vdW single point on a slab in our DFT code, with a search for lower electronic states, 2 runs (128 to 165 atoms): 346 to 408 s each on 16 vCPUs (AMD EPYC).", "RPBE single point on a slab in our DFT code, with a search for lower electronic states, 2 runs (128 to 165 atoms): 222 to 278 s each on 16 vCPUs (AMD EPYC).", "rev-vdW-DF2 force constants of an adsorbate by finite differences in our DFT code, 7 runs (165 atoms): 1,576 to 7,848 s each on 16 vCPUs (AMD EPYC, Intel Xeon)."]}